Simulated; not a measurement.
{"material": "amorphous SiO₂/largely crystalline HfO₂ with an oxide layer of 75% Ga and 25% Sm", "family": "dipole layers between amorphous silica and largely crystalline hafnia", "design": {"dopant": "Ga", "codopant": "Sm", "share": 25}, "added_cations_1e14_per_cm2": {"Ga": 5.44, "Sm": 1.81}, "method": "Learned potentials made this structure. NEP89 quenched the two films, and PET-MAD relaxed them, and then, with every mass set to 25 u, melted the middle of the stack at 5000 K, held it at 3200 K for 4.5 ps, cooled it to 1400 K in 9 ps and then to 100 K, and relaxed it. r²SCAN in our DFT code at 500 eV (PAW, Γ point, dipole correction) then relaxed it for up to 12 steps, towards 0.12 eV/Å. Atoms tagged 0 stayed where the potentials put them, and those tagged 2 moved as one body. The undoped stacks' and crystalline oxides' values were calculated beforehand in our DFT code, with the same PAW files. A threshold shift is the vacuum step of a blank, which is the same stack with a layer of HfO₂, less this stack's. The learned potential is poor for open 4f shells, so it melted Y in place of Sm, and only the DFT relaxation tells the two apart. There Sm is trivalent, with its 4f electrons held in the core, so their levels are left out of the gap.", "check_against_measurements": "This method missed its check: for six elements, differences between mean shifts were 0.32 V off, where 0.25 was allowed and predicting no change gives 0.44. That supports a large change's direction, and not its size. The other quantities are unchecked. No measured shift was compared for Ga. No measured shift was compared for Sm.", "limits": "There is no silicon channel, gate metal or fixed charge, and the layer was put at the interface by hand. The potentials have no explicit long-range electrostatics. PET-MAD's energies favour large dipoles more than r²SCAN's do, so it probably exaggerates differences between layers. The slab's free faces can set its gap. The melt's height is fixed by an assumed volume for each oxide, which the added thickness mostly repeats.", "note": "This is one small glass. Its step scatters from glass to glass by 0.6 to 1.2 V, depending on the layer, so only the mean of many is a prediction. A state's shares are as our DFT code divides it among the atoms, and another division would give other shares.", "caution": "Some of these results are doubtful; see the notes after them.", "zero_of_the_shifts": "The blank only adds HfO₂ to HfO₂, which should shift nothing, yet its vacuum step lies 0.26 ± 0.05 V from that of the stack with no layer, for an unknown cause. So the zero of these shifts is unsure by about that much, and those from the blank were mostly more negative than the measured ones. This layer's mean shift is negative from the blank and positive from the stack with no layer, so the calculation doesn't show which way it moves a threshold.", "threshold_shift_of_all_cells_V": {"mean": -0.118, "standard_error": 0.086, "cells": 127, "mean_from_the_stack_with_no_layer": 0.145}, "r2SCAN": {"vacuum_step_hafnia_less_silica_eV": -0.841, "slab_gap_eV": 3.666, "highest_filled_state_shares": {"O": 0.95, "Si": 0.0, "Hf": 0.05, "Ga": 0.01, "Sm": 0.0}, "lowest_empty_state_shares": {"O": 0.59, "Si": 0.06, "Hf": 0.13, "Ga": 0.13, "Sm": 0.09}, "threshold_shift_V": -0.782, "largest_force_left_eV_per_angstrom": 0.106, "dopants": {"Ga": {"effective_coordination_number": 4.08, "oxygen_bond_angstrom": 1.871, "share_of_its_oxygens_on_Si": 0.38, "share_of_its_oxygens_on_Hf": 0.62}, "Sm": {"effective_coordination_number": 5.97, "oxygen_bond_angstrom": 2.382, "share_of_its_oxygens_on_Si": 0.75, "share_of_its_oxygens_on_Hf": 0.17}}, "Si_O_Si_bridges": 40, "oxygens_on_one_Si": 17, "O_O_bonds": 0}, "structure_from_the_learned_potentials": {"cell_angstrom": [10.5, 10.5, 29.0], "elements": "O Si O Si O O O Si Si Si Si O O O O O O O Si O O O O O O O O Si Si O O O Si Si Si Si O O O O O Si O Si Si O O Si O O O Si Si Si O O Si O O O O O O O O O O Si Si O O Si O O O O Hf O Hf O Hf O O O O O O O Hf O O O O Hf O Hf Hf Hf Hf Hf O O O O O O O O Hf Hf O O O O O O O O Hf Hf O O Hf O Hf O O Hf O Hf O Hf O O Hf O Hf O Hf Hf O Hf O O Ga O Sm Ga O O O Ga Ga O O O O Ga Ga Sm O O O O", "tags": "11100011011101111000110011011101001011001111000111100000000100000100000112211211111112122112122122112222121111211122211212222222211211212212112211111111111111111111", "positions_angstrom": [[7.585, 6.159, 13.004], [3.426, 1.671, 12.201], [6.806, 2.455, 10.18], [8.991, 2.382, 6.545], [5.299, 9.043, 7.444], [9.316, 6.219, 5.459], [0.449, 2.474, 16.631], [10.144, 7.973, 15.976], [4.609, 7.704, 8.027], [0.777, 5.359, 10.25], [4.105, 1.178, 16.598], [1.832, 9.792, 10.26], [9.418, 9.768, 7.806], [0.126, 9.456, 15.534], [6.05, 4.205, 12.04], [0.904, 5.107, 11.87], [3.975, 5.366, 9.957], [3.86, 3.095, 8.332], [1.38, 1.75, 6.904], [6.755, 5.609, 5.451], [9.747, 5.386, 9.746], [4.625, 7.847, 9.609], [10.026, 8.776, 5.458], [5.055, 3.831, 6.192], [2.696, 2.853, 12.996], [0.77, 8.377, 12.318], [8.08, 2.36, 7.899], [6.356, 2.674, 11.709], [6.654, 5.683, 11.786], [1.406, 6.825, 9.922], [10.437, 7.407, 7.657], [4.308, 2.557, 15.815], [5.292, 5.45, 6.125], [2.692, 6.386, 6.476], [2.525, 0.629, 9.542], [8.342, 5.941, 9.085], [2.81, 1.249, 17.585], [7.262, 5.624, 10.266], [0.071, 2.704, 6.817], [8.96, 0.892, 5.84], [1.716, 4.176, 9.646], [8.902, 1.794, 13.408], [8.824, 0.778, 10.135], [1.463, 8.192, 10.853], [9.948, 10.167, 6.308], [8.339, 5.241, 7.644], [8.464, 3.611, 5.626], [7.666, 1.437, 9.217], [5.342, 6.653, 11.821], [2.973, 7.555, 11.566], [5.036, 1.825, 12.068], [4.161, 2.634, 6.81], [5.199, 0.071, 7.959], [8.218, 5.172, 6.025], [0.951, 0.298, 6.306], [2.693, 2.35, 6.138], [10.4, 7.28, 6.026], [2.547, 5.174, 7.569], [3.906, 0.121, 8.937], [10.249, 8.653, 10.095], [8.208, 7.57, 8.926], [5.4, 6.366, 7.492], [3.919, 6.022, 5.442], [6.625, 0.3, 8.667], [1.715, 1.569, 8.467], [2.696, 1.672, 10.749], [4.995, 1.237, 6.833], [9.597, 8.398, 8.656], [3.162, 4.442, 8.897], [3.12, 7.67, 7.37], [1.366, 6.71, 5.624], [4.168, 6.803, 10.74], [8.262, 5.051, 15.735], [1.834, 9.713, 23.554], [1.834, 6.216, 23.558], [0.257, 2.688, 19.758], [4.03, 4.313, 19.477], [1.832, 2.713, 23.554], [4.327, 9.528, 13.918], [3.328, 5.464, 15.165], [9.884, 0.706, 16.133], [2.82, 2.656, 19.63], [2.715, 6.158, 19.663], [5.326, 6.267, 19.821], [2.887, 7.302, 17.404], [4.239, 4.466, 21.545], [7.934, 10.442, 16.344], [9.488, 4.471, 21.544], [2.984, 7.964, 23.13], [5.477, 9.787, 19.891], [8.077, 9.968, 19.458], [9.492, 7.963, 21.545], [6.266, 9.27, 13.852], [2.981, 0.964, 23.127], [6.759, 0.966, 21.741], [1.364, 6.163, 18.169], [0.398, 9.714, 22.025], [5.649, 6.215, 22.029], [3.829, 7.96, 19.395], [9.375, 8.164, 19.41], [9.485, 0.97, 21.542], [1.514, 4.466, 21.74], [9.525, 9.718, 23.493], [9.523, 2.718, 23.494], [0.019, 6.344, 19.817], [9.526, 6.215, 23.5], [4.134, 10.443, 15.582], [0.465, 6.699, 15.43], [6.591, 9.674, 18.173], [9.25, 4.291, 19.404], [6.763, 4.467, 21.739], [10.34, 4.783, 17.727], [10.302, 0.43, 17.927], [3.379, 7.926, 14.466], [4.235, 0.965, 21.544], [7.086, 6.215, 23.558], [4.276, 9.716, 23.502], [7.542, 2.232, 12.727], [3.982, 0.92, 19.474], [8.23, 0.966, 23.126], [2.945, 9.693, 19.491], [4.276, 6.213, 23.498], [8.235, 7.964, 23.129], [1.518, 7.965, 21.738], [2.981, 4.463, 23.128], [7.082, 2.717, 23.556], [6.766, 7.964, 21.74], [5.645, 2.716, 22.028], [7.084, 9.714, 23.555], [9.365, 1.02, 19.512], [7.726, 7.94, 18.109], [5.646, 9.714, 22.029], [8.302, 2.61, 18.978], [0.057, 9.628, 19.998], [0.396, 2.716, 22.025], [4.987, 4.782, 17.674], [8.233, 4.466, 23.128], [1.51, 0.965, 21.738], [9.997, 4.158, 15.806], [0.398, 6.216, 22.029], [5.285, 2.755, 19.936], [6.374, 6.331, 18.037], [4.24, 7.971, 21.547], [4.272, 2.715, 23.497], [1.536, 2.598, 18.204], [5.249, 0.782, 17.738], [1.748, 6.487, 13.69], [4.044, 7.012, 15.948], [0.7, 4.416, 14.291], [8.929, 0.136, 13.55], [9.137, 2.367, 14.901], [1.016, 3.457, 12.778], [7.437, 6.359, 14.811], [7.827, 5.526, 19.057], [10.255, 2.074, 12.5], [10.378, 7.764, 17.611], [8.601, 7.904, 15.232], [3.78, 4.182, 16.341], [7.786, 9.547, 14.715], [10.157, 10.346, 11.501], [2.416, 4.304, 17.718], [5.934, 6.694, 15.883], [3.21, 0.19, 12.805], [5.222, 8.152, 17.895]]}, "structure_after_r2SCAN": {"cell_angstrom": [10.5, 10.5, 29.0], "elements": "O Si O Si O O O Si Si Si Si O O O O O O O Si O O O O O O O O Si Si O O O Si Si Si Si O O O O O Si O Si Si O O Si O O O Si Si Si O O Si O O O O O O O O O O Si Si O O Si O O O O Hf O Hf O Hf O O O O O O O Hf O O O O Hf O Hf Hf Hf Hf Hf O O O O O O O O Hf Hf O O O O O O O O Hf Hf O O Hf O Hf O O Hf O Hf O Hf O O Hf O Hf O Hf Hf O Hf O O Ga O Sm Ga O O O Ga Ga O O O O Ga Ga Sm O O O O", "tags": "11100011011101111000110011011101001011001111000111100000000100000100000112211211111112122112122122112222121111211122211212222222211211212212112211111111111111111111", "positions_angstrom": [[7.592, 6.218, 12.971], [3.372, 1.757, 12.18], [6.768, 2.463, 10.17], [8.991, 2.382, 6.545], [5.299, 9.043, 7.444], [9.316, 6.219, 5.459], [0.436, 2.671, 16.582], [10.123, 8.143, 15.954], [4.609, 7.704, 8.027], [0.781, 5.392, 10.215], [4.134, 1.426, 16.54], [1.856, 9.792, 10.218], [9.418, 9.768, 7.806], [0.121, 9.617, 15.499], [6.032, 4.239, 12.032], [0.892, 5.2, 11.832], [3.979, 5.373, 9.948], [3.86, 3.095, 8.332], [1.38, 1.75, 6.904], [6.755, 5.609, 5.451], [9.748, 5.391, 9.728], [4.649, 7.849, 9.605], [10.026, 8.776, 5.458], [5.055, 3.831, 6.192], [2.682, 2.99, 12.926], [0.78, 8.426, 12.284], [8.08, 2.36, 7.899], [6.318, 2.705, 11.695], [6.645, 5.713, 11.776], [1.412, 6.849, 9.86], [10.437, 7.407, 7.657], [4.342, 2.806, 15.763], [5.292, 5.45, 6.125], [2.692, 6.386, 6.476], [2.529, 0.635, 9.531], [8.342, 5.941, 9.085], [2.822, 1.486, 17.504], [7.256, 5.63, 10.258], [0.071, 2.704, 6.817], [8.96, 0.892, 5.84], [1.715, 4.188, 9.64], [8.879, 1.966, 13.419], [8.823, 0.825, 10.115], [1.441, 8.213, 10.8], [9.948, 10.167, 6.308], [8.339, 5.241, 7.644], [8.464, 3.611, 5.626], [7.649, 1.454, 9.215], [5.324, 6.669, 11.817], [2.955, 7.583, 11.518], [4.99, 1.856, 12.059], [4.161, 2.634, 6.81], [5.199, 0.071, 7.959], [8.218, 5.172, 6.025], [0.951, 0.298, 6.306], [2.693, 2.35, 6.138], [10.4, 7.28, 6.026], [2.547, 5.174, 7.569], [3.906, 0.121, 8.937], [10.27, 8.664, 10.08], [8.208, 7.57, 8.926], [5.4, 6.366, 7.492], [3.919, 6.022, 5.442], [6.625, 0.3, 8.667], [1.715, 1.569, 8.467], [2.666, 1.699, 10.722], [4.995, 1.237, 6.833], [9.597, 8.398, 8.656], [3.162, 4.442, 8.897], [3.12, 7.67, 7.37], [1.366, 6.71, 5.624], [4.16, 6.814, 10.73], [8.244, 5.233, 15.734], [1.789, 9.941, 23.5], [1.79, 6.443, 23.504], [0.234, 2.904, 19.718], [3.989, 4.529, 19.433], [1.788, 2.941, 23.5], [4.362, 9.738, 13.88], [3.383, 5.714, 15.163], [9.881, 0.892, 16.081], [2.783, 2.868, 19.576], [2.693, 6.379, 19.62], [5.318, 6.529, 19.768], [2.832, 7.539, 17.363], [4.194, 4.694, 21.49], [7.924, 10.626, 16.322], [9.444, 4.699, 21.489], [2.94, 8.192, 23.076], [5.442, 9.979, 19.828], [8.046, 10.221, 19.388], [9.448, 8.191, 21.491], [6.3, 9.466, 13.771], [2.937, 1.192, 23.073], [6.715, 1.194, 21.687], [1.337, 6.387, 18.13], [0.354, 9.941, 21.971], [5.605, 6.443, 21.975], [3.809, 8.191, 19.34], [9.338, 8.393, 19.373], [9.441, 1.198, 21.488], [1.469, 4.694, 21.686], [9.48, 9.945, 23.439], [9.478, 2.946, 23.44], [-0.003, 6.564, 19.777], [9.482, 6.443, 23.446], [4.202, 10.707, 15.505], [0.419, 6.824, 15.464], [6.566, 9.895, 18.118], [9.234, 4.509, 19.358], [6.719, 4.694, 21.684], [10.335, 4.986, 17.698], [10.287, 0.626, 17.865], [3.438, 8.165, 14.47], [4.19, 1.193, 21.49], [7.041, 6.443, 23.503], [4.231, 9.944, 23.448], [7.495, 2.268, 12.717], [3.955, 1.14, 19.417], [8.186, 1.194, 23.072], [2.923, 9.924, 19.434], [4.231, 6.441, 23.444], [8.19, 8.192, 23.074], [1.474, 8.192, 21.684], [2.937, 4.691, 23.074], [7.038, 2.945, 23.501], [6.721, 8.192, 21.686], [5.601, 2.944, 21.974], [7.04, 9.942, 23.501], [9.353, 1.245, 19.451], [7.681, 8.163, 18.097], [5.602, 9.942, 21.975], [8.306, 2.833, 18.88], [0.018, 9.853, 19.944], [0.352, 2.944, 21.971], [4.971, 5.015, 17.649], [8.188, 4.694, 23.074], [1.466, 1.192, 21.684], [9.988, 4.369, 15.788], [0.354, 6.444, 21.974], [5.252, 2.987, 19.876], [6.369, 6.545, 17.996], [4.196, 8.199, 21.493], [4.228, 2.943, 23.443], [1.521, 2.816, 18.138], [5.252, 1.015, 17.69], [1.79, 6.636, 13.67], [4.08, 7.274, 15.98], [0.726, 4.556, 14.287], [8.973, 0.317, 13.621], [9.094, 2.588, 14.887], [0.994, 3.595, 12.774], [7.43, 6.514, 14.772], [7.819, 5.741, 19.004], [10.215, 2.253, 12.495], [10.329, 7.977, 17.585], [8.596, 8.067, 15.191], [3.789, 4.411, 16.319], [7.783, 9.717, 14.708], [10.214, 10.451, 11.552], [2.398, 4.526, 17.663], [5.961, 6.9, 15.844], [3.084, 0.305, 12.82], [5.171, 8.373, 17.78]]}, "notes_on_the_results": {"known_limit": "Where our DFT code holds a lanthanide's 4f shell in the core, it uses pslibrary's PAW files with an added f projector. That projector was set by agreement with VASP, so a repeat in VASP isn't wholly independent. "}, "run_times": ["melt and quench of 2 cells with the learned potential PET-MAD, 64 runs (164 atoms): 2,119 to 5,181 s each on 4 vCPUs (AMD EPYC, Intel Xeon).", "r²SCAN relaxation in our DFT code, 128 runs (164 atoms): 123 to 855 s each on 16 vCPUs (AMD EPYC, Intel Xeon).", "HSE06 single point in our DFT code, 4 runs (164 atoms): 440 to 937 s each on 16 vCPUs (AMD EPYC, Intel Xeon)."]}